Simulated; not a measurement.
{"formula": "Tl2PaCl6", "space_group": "P2_1/c", "property": "electric field gradients and quadrupole couplings", "method": {"name": "r²SCAN+rVV10", "program": "dft", "known_error": "In our tests on 74 crystals, none a known magnet or with a U, 83 quadrupole couplings lay typically 10% from the measured ones, but small ones can be far off, and in four salts with nearly degenerate d orbitals Fe's Mössbauer splittings were mostly 1.6 to 3 times too large."}, "notes": ["The gradients are for atoms at rest. Vzz is the tensor's principal value of largest size. A coupling is the size of eQVzz/h, for the isotope's tabulated quadrupole moment Q (Stone, IAEA, INDC(NDS)-0833, 2021). A site's number counts its element's sites in the structure's order.", "Spin–orbit coupling is left out, which can move the gradients at and beside Tl and Pa. In our tests it moved some heavy elements' by next to nothing, and Bi's in Bi₂Se₃ by over half.", "We haven't compared a gradient at Tl with measurement, so the known error doesn't cover it.", "The gradients are those of the magnetic state, whose order, uneven filling of the orbitals or slight distortion can give a site a gradient or an asymmetry that the structure's symmetry forbids. Where it makes a site's atoms differ, the largest is given. An NQR line leaves out the hyperfine field of that order, which would split it.", "The remaining notes are on the crystal's structure and ground state.", "Few compounds of Pa have been made, so a missing competing phase is likelier than usual.", "A partly filled 5f shell has several states in r²SCAN, and a calculation can end in one that is up to 0.1 eV per atom above the lowest, with another gap and another ranking of the magnetic orders.", "r²SCAN puts the filled 5f levels of protactinium too high and the empty ones too low, so the real gap may be much wider than r²SCAN's, as it was by 1.5 to 2 eV in our tests of three dioxides.", "With spin–orbit coupling a gap in r²SCAN+rVV10 is usually too narrow, so it needn't be nearer the real one than the gap without.", "r²SCAN+rVV10 can choose the wrong magnetic order, or give one to a crystal that really has none."], "caution": "Some of these results are doubtful; see the notes after them.", "structure": {"cell": {"a": 7.184, "b": 7.418, "c": 12.395, "beta": 124.42}, "sites": [["Tl", "4e", 0.2699, 0.0623, 0.7531], ["Pa", "2a", 0, 0, 0], ["Cl", "4e", 0.1788, 0.0081, 0.2536], ["Cl", "4e", 0.2355, 0.7058, 0.0351], ["Cl", "4e", 0.3356, 0.2014, 0.0368]], "relaxed_in": "r²SCAN+rVV10", "starting_structure": "a calculated one from the Alexandria database"}, "values": {"sites": {"Tl": {"Vzz_1e21_V_per_m2": -3.19, "asymmetry": 0.74}, "Pa": {"Vzz_1e21_V_per_m2": null}, "Cl1": {"Vzz_1e21_V_per_m2": 1.17, "asymmetry": 0.96, "Vzz_axis": "at 50° to its shortest bond (to Pa)", "isotope": "35Cl", "quadrupole_coupling_size_MHz": 2.31, "highest_NQR_line_MHz": 1.32}, "Cl2": {"Vzz_1e21_V_per_m2": -1.85, "asymmetry": 0.62, "Vzz_axis": "at 66° to its shortest bond (to Pa)", "isotope": "35Cl", "quadrupole_coupling_size_MHz": 3.65, "highest_NQR_line_MHz": 1.94}, "Cl3": {"Vzz_1e21_V_per_m2": -1.13, "asymmetry": 0.46, "Vzz_axis": "at 72° to its shortest bond (to Pa)", "isotope": "35Cl", "quadrupole_coupling_size_MHz": 2.23, "highest_NQR_line_MHz": 1.15}}}, "ground_state": {"method": "r²SCAN+rVV10", "program": "dft", "energy_above_hull_meV_per_atom": 0, "magnetic_order": "antiferromagnetic", "kind_of_order_is_decided_in_this_method": false}, "notes_on_the_results": {"notes": ["In 10²¹ V/m², Vzz comes out as −2.7 (asymmetry 0.11) at Pa. That isn't given as a value, since the f shell may be partly filled, and this calculation can't be relied on for which of its orbitals are filled.", "By Löwdin's projections, Cl1's p orbital along the axis of Vzz holds 1.76 electrons, and the two across it 1.79 each on average; Cl2's p orbital along the axis of Vzz holds 1.81 electrons, and the two across it 1.77 each on average; Cl3's p orbital along the axis of Vzz holds 1.80 electrons, and the two across it 1.77 each on average. These counts move charge from anions to cations, so they compare only between sites with like neighbours, and to about 0.03 electron. In our tests an imbalance of under 0.2 electron followed the gradient poorly.", "Where the asymmetry is near 1, Vzz's sign and axis say little.", "The remaining notes are on the crystal's structure and ground state.", "The crystal's relaxation moved far from the starting structure.", "The ground state's moments on protactinium are the spins alone, without the orbital moments that spin–orbit coupling brings. The real moments on protactinium, and their order, may be quite different, or they may vanish.", "The magnetic order is undecided, since the lowest states are too close to rank with confidence. The spins lie 7.2 Å or more apart and hardly couple, so they would be paramagnetic at all but the lowest temperatures.", "The gap depends on the order: in r²SCAN+rVV10 and on the same k-points, another state, with a net moment of 1.0 μB per formula unit, has a gap that is 0.07 eV narrower."]}, "run_times": {"this_property": ["r²SCAN+rVV10 single point with electric field gradients (18 atoms, 72 k-points, spin-polarised): 1.9 min on 16 vCPUs (Intel Xeon).", "r²SCAN+rVV10 single point (18 atoms, 72 k-points, spin-polarised): 94 s on 16 vCPUs (Intel Xeon).", "Together these used 55 vCPU-minutes."]}}